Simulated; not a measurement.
{"formula": "CuIn4SnS8", "space_group": "R3m", "property": "lattice thermal conductivity", "of": {"temperature_K": 300}, "method": {"name": "the phonons' Boltzmann equation with three-phonon, four-phonon and isotope scattering but none by electrons, and wave-like tunnelling between branches, on forces from r²SCAN", "program": "The DFT code, phono3py 4.13 and FourPhonon 1.3, with our own scripts for the force constants", "known_error": "In our test on six metals, against the lattice's part in published calculations that have the electrons' scattering, three came within 15% and three were about 2 to 4 times too high, and four carbides and nitrides that we checked for their high values were 4 to 9 times too high."}, "notes": ["The crystal is taken as perfectly ordered, and any mixing of its elements on one kind of site, as in a solid solution, would usually lower the conductivity, and greatly if their masses differ widely.", "The conductivity is a mean over directions, for the perfect lattice as it is at 0 K, whether or not that survives to this temperature.", "The force constants were fitted to the forces in 100 randomly displaced supercells, without the long-range forces of Born charges, which need a gap.", "In r²SCAN the crystal has no gap, or one of under 0.1 eV. Heat that electrons carry, which is most of a good metal's, is left out, and so is their scattering of phonons. In our test, InAs, InSb and black phosphorus, whose calculated gaps are under 0.1 eV, came within 13% of their measured conductivities. Cu, TiC and θ-TaN came within 15% of the lattice's part in published calculations that have that scattering, but W was 4 times as high. Al was about 2 to 3.5 times as high as published even without it. TiN, HfN, TaC and NbC, which were checked for their high values, were 4 to 9 times as high as published lattice parts.", "The strongest bonds set the cubic forces' share, which says little of a loosely held atom.", "The carriers' medians are weighted by the heat that each mode carries, and that of the free path needn't be the product of the other two. These medians follow whichever modes still carry the heat, so more scattering can raise them.", "Branches are counted from the lowest at each wavevector.", "The phonons' mesh has 729 wavevectors, and a listed mode's share of the heat is that of all its equivalent wavevectors together. The modes nearest Γ also stand for the longer waves that the mesh misses, so their shares, and those of the lowest frequencies, depend on the mesh.", "Tunnelling between branches is in the conductivity, and is left out of the shares of the heat and of the medians.", "An element's sites are numbered in the order in which the structure lists them.", "The heat capacity and the diffusivity too are the vibrations' alone.", "The supercells' electrons are smeared by 0.2 eV, which weakens any anomaly that comes from the Fermi surface.", "Wavevectors q are in the reciprocal axes of the conventional cell.", "The values leave out spin–orbit coupling."], "values": {"conductivity_W_per_m_K": 2.2, "conductivity_by_axis_W_per_m_K": {"a": 2.3, "b": 2.3, "c": 2.0}, "isotopically_pure_conductivity_W_per_m_K": 2.2, "conductivity_in_100_nm_grains_W_per_m_K": 1.4, "conductivity_by_axis_within_one_100_nm_grain_W_per_m_K": {"a": 1.4, "b": 1.4, "c": 1.3}, "frequency_below_which_heat_is_carried_in_100_nm_grains_cm-1": {"50%": 40, "90%": 129}, "percent_of_heat_by_the_lowest_three_branches_in_100_nm_grains": 67, "lattice_thermal_diffusivity_mm2_per_s": 1.3, "isochoric_heat_capacity_MJ_per_m3_K": 1.72, "heat_carriers": {"median_free_path_nm": 50, "median_speed_km_per_s": 2.3, "median_lifetime_ps": 19, "percent_of_heat_capacity_that_carries_half_the_heat": 0.41}, "frequency_below_which_heat_is_carried_cm-1": {"50%": 29, "90%": 100}, "percent_of_heat_by_frequency_cm-1": {"0 to 20": 24, "20 to 40": 43, "40 to 60": 17, "60 to 80": 3, "80 to 100": 3, "100 to 120": 3, "120 to 140": 2, "over 140": 5}, "percent_of_heat_by_branch": {"1": 30, "2": 35, "3": 14, "4": 2, "5": 2, "6": 2, "7 to 42": 14}, "modes_that_carry_the_most_heat": [{"branch": 2, "at": "q = (1/9, 0, 0)", "equivalent_wavevectors": 6, "frequency_cm-1": 14, "speed_km_per_s": 2.6, "lifetime_ps": 140, "percent_of_heat": 8.4}, {"branch": 1, "at": "q = (1/9, 0, 0)", "equivalent_wavevectors": 6, "frequency_cm-1": 12, "speed_km_per_s": 2.3, "lifetime_ps": 170, "percent_of_heat": 8.0}, {"branch": 3, "at": "q = (1/9, 0, 0)", "equivalent_wavevectors": 6, "frequency_cm-1": 27, "speed_km_per_s": 4.9, "lifetime_ps": 31, "percent_of_heat": 6.8}, {"branch": 2, "at": "q = (0, 1/9, 1/3)", "equivalent_wavevectors": 6, "frequency_cm-1": 22, "speed_km_per_s": 2.5, "lifetime_ps": 74, "percent_of_heat": 4.2}, {"branch": 3, "at": "q = (1/9, 0, 1/3)", "equivalent_wavevectors": 6, "frequency_cm-1": 39, "speed_km_per_s": 4.6, "lifetime_ps": 15, "percent_of_heat": 2.8}, {"branch": 1, "at": "q = (0, 0, 1/3)", "equivalent_wavevectors": 2, "frequency_cm-1": 13, "speed_km_per_s": 2.1, "lifetime_ps": 140, "percent_of_heat": 2.5}, {"branch": 2, "at": "q = (0, 0, 1/3)", "equivalent_wavevectors": 2, "frequency_cm-1": 13, "speed_km_per_s": 2.1, "lifetime_ps": 140, "percent_of_heat": 2.5}, {"branch": 2, "at": "q = (1/9, 1/9, 0)", "equivalent_wavevectors": 6, "frequency_cm-1": 27, "speed_km_per_s": 2.6, "lifetime_ps": 39, "percent_of_heat": 2.0}], "heat_capacity_weighted_anharmonic_linewidth_percent_of_frequency": 3.8, "cubic_forces_at_classical_thermal_displacements_percent_of_harmonic": 21, "four_phonon_percent_of_heat_carrying_phonons_scattering": 11, "tunnelling_percent_of_conductivity": 10}, "structure": {"cell": {"a": 7.663, "c": 18.483}, "sites": [["Cu", "3a", 0, 0, 0], ["In", "3a", 0, 0, 0.244], ["In", "9b", 0.1741, 0.8259, 0.4536], ["Sn", "3a", 0, 0, 0.6282], ["S", "3a", 0, 0, 0.3802], ["S", "3a", 0, 0, 0.8696], ["S", "9b", 0.1664, 0.8336, 0.7075], ["S", "9b", 0.1773, 0.8227, 0.2016]], "relaxed_in": "r²SCAN", "starting_structure": "a calculated one from the Alexandria database"}, "ground_state": {"method": "r²SCAN", "program": "dft", "energy_above_hull_meV_per_atom": 40, "magnetic_order": "none"}, "notes_on_the_results": {"notes": ["The conductivity would be 12% higher without four-phonon scattering, and unchanged in the relaxation-time approximation.", "Our own correction for the longest sound waves, which phono3py's mesh samples poorly, gives 16% of the conductivity.", "The grains' walls are taken to scatter every phonon. The conductivity in grains includes 0.22 W/(m K) of tunnelling, which was calculated again with the walls' scattering added to the modes' widths. The values by axis within one grain include tunnelling.", "Tunnelling isn't calculated again for the mean values without four-phonon scattering and with one isotope of each element, but is held at 0.23 W/(m K).", "By the fitted force constants, the lowest optical mode at Γ is 51 cm⁻¹, with 56% of its kinetic energy on In (56% on In2), 31% on Sn and 13% on S; and the lowest mode of the waves that double the cell, at q = (1/2, 0, 1/2), is 39 cm⁻¹, moving the atoms mostly along c, with 50% of its kinetic energy on In (41% on In2), 22% on S and 22% on Sn. Under 40 cm⁻¹ the fit can be off by tens of cm⁻¹, and can hide a weak instability. A mode can be low because its atoms are heavy, so these shares needn't show which atom is held most loosely.", "A separate calculation of its harmonic spectrum, by frozen waves, found no imaginary mode at its own wavevectors."]}, "run_times": {"this_property": ["Drawing of randomly displaced supercells: 2 s on 4 vCPUs (AMD EPYC).", "r²SCAN single point, 104 runs: from 12 s (42 atoms, 24 k-points) to 2.6 min (70 atoms, 40 k-points) on 16 vCPUs, summing to 77 min.", "phono3py and FourPhonon, phonon Boltzmann transport with three-phonon scattering and randomly sampled four-phonon processes, after a fit of force constants to given forces (14 atoms, 729 three-phonon q-points): 6.0 min on 16 vCPUs (AMD EPYC).", "Together these used 22 vCPU-hours."]}}